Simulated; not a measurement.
{"material": "amorphous SiO₂/largely crystalline HfO₂ with an oxide layer of 50% Dy and 50% In, at 3.6×10¹⁴ cations/cm²", "family": "thinner and thicker dipole layers between amorphous silica and largely crystalline hafnia", "design": {"dopant": "Dy", "codopant": "In", "share": 50, "cations": 4}, "added_cations_1e14_per_cm2": {"Dy": 1.81, "In": 1.81}, "method": "Learned potentials made this structure. NEP89 quenched the two films, and PET-MAD relaxed them, and then, with every mass set to 25 u, melted the middle of the stack at 5000 K, held it at 3200 K for 4.5 ps, cooled it to 1400 K in 9 ps and then to 100 K, and relaxed it. r²SCAN in our DFT code at 500 eV (PAW, Γ point, dipole correction) then relaxed it for up to 12 steps, towards 0.12 eV/Å. Atoms tagged 0 stayed where the potentials put them, and those tagged 2 moved as one body. The undoped stacks' and crystalline oxides' values were calculated beforehand in our DFT code, with the same PAW files. A threshold shift is the vacuum step of a blank, which is the same stack with a layer of HfO₂, less this stack's. The learned potential is poor for open 4f shells, so it melted Y in place of Dy, and only the DFT relaxation tells the two apart. There Dy is trivalent, with its 4f electrons held in the core, so their levels are left out of the gap. The blank's layer has as many cations as this one. What HSE06 adds to the blank is taken from a blank with eight. No cell was tested for whether bonds still join the silica to the hafnia.", "check_against_measurements": "At this dose the method failed its check. With La, Al and Y, mean shifts from the blank were 0.165 V off, where predicting no shift gives 0.166, though the three came out in the measured order. From the stack with no layer, which wasn't the check's zero, they were 0.05 V off. The measured values were interpolated or scaled from other doses, and the other elements and quantities are unchecked at this one. Measured with Dy alone, in other stacks: about −0.25 V from a 1 nm cap, of which an unknown share reached the interface (Van Elshocht et al., Journal of Vacuum Science and Technology B 27, 209, 2009). No measured shift was compared for In.", "limits": "There is no silicon channel, gate metal or fixed charge, and the layer was put at the interface by hand. The potentials have no explicit long-range electrostatics. PET-MAD's energies favour large dipoles more than r²SCAN's do, so it probably exaggerates differences between layers. The slab's free faces can set its gap. The melt's height is fixed by an assumed volume for each oxide, which the added thickness mostly repeats.", "note": "This is one small glass. Its step scatters from glass to glass by 0.6 to 1.2 V, depending on the layer, so only the mean of many is a prediction. A state's shares are as our DFT code divides it among the atoms, and another division would give other shares.", "caution": "Some of these results are doubtful; see the notes after them.", "zero_of_the_shifts": "The blank only adds HfO₂ to HfO₂, which should shift nothing, yet its vacuum step lies 0.21 ± 0.05 V from that of the stack with no layer, for an unknown cause. So the zero of these shifts is unsure by about that much, and those from the blank were mostly more negative than the measured ones. This layer's mean shift is negative from the blank and positive from the stack with no layer, so the calculation doesn't show which way it moves a threshold.", "threshold_shift_of_all_cells_V": {"mean": -0.118, "standard_error": 0.064, "cells": 128, "mean_from_the_stack_with_no_layer": 0.095}, "r2SCAN": {"vacuum_step_hafnia_less_silica_eV": -3.962, "slab_gap_eV": 0.691, "highest_filled_state_shares": {"O": 0.94, "Si": 0.06, "Hf": 0.0, "Dy": 0.0, "In": 0.0}, "lowest_empty_state_shares": {"O": 0.4, "Si": 0.0, "Hf": 0.6, "Dy": 0.0, "In": 0.0}, "threshold_shift_V": 2.349, "largest_force_left_eV_per_angstrom": 0.098, "dopants": {"Dy": {"effective_coordination_number": 4.98, "oxygen_bond_angstrom": 2.257, "share_of_its_oxygens_on_Si": 0.56, "share_of_its_oxygens_on_Hf": 0.44}, "In": {"effective_coordination_number": 4.8, "oxygen_bond_angstrom": 2.12, "share_of_its_oxygens_on_Si": 0.6, "share_of_its_oxygens_on_Hf": 0.5}}, "Si_O_Si_bridges": 40, "oxygens_on_one_Si": 16, "O_O_bonds": 0}, "structure_from_the_learned_potentials": {"cell_angstrom": [10.5, 10.5, 28.0], "elements": "O O O O O O Si O O O O Si O Si O O O O O O Si Si O O O Si O O Si Si O O Si O O O Si Si O O O Si O Si O Si O O O O O Si Si Si O O Si Si O Si O Si O Si O O O Si O O O Si O Hf Hf O O Hf O Hf Hf O O Hf O O Hf O O O O O Hf Hf Hf O O O O O O Hf O Hf O O O Hf O Hf O Hf Hf Hf O O Hf O O O O O O Hf O O O O O O O O Hf O O O Hf Hf O O Hf Hf O O Dy O In O Dy O O O O In", "tags": "0111001010010010101010111001010000101100101101000110011100100100110111011222112211222222211111112221222212221112211111212111122211211221212221111111111111", "positions_angstrom": [[5.513, 0.102, 5.654], [9.483, 0.528, 9.767], [8.262, 8.844, 14.005], [6.43, 7.26, 10.364], [1.048, 9.253, 6.418], [4.401, 6.578, 8.542], [5.731, 4.013, 10.1], [0.268, 1.223, 5.613], [3.718, 9.89, 17.043], [9.171, 1.807, 7.599], [7.974, 6.078, 5.485], [9.194, 3.056, 18.071], [6.774, 4.021, 6.463], [9.333, 6.546, 8.227], [8.051, 0.943, 11.993], [2.059, 8.61, 8.731], [9.194, 9.065, 11.586], [5.366, 3.629, 8.545], [10.462, 7.456, 13.457], [2.837, 3.448, 9.105], [5.156, 7.68, 9.48], [8.251, 4.642, 6.263], [4.61, 4.888, 10.917], [9.097, 6.544, 9.819], [7.102, 5.046, 16.81], [6.03, 10.327, 8.668], [4.247, 4.987, 6.5], [6.34, 0.145, 10.21], [10.263, 1.562, 8.752], [2.509, 8.847, 10.224], [8.074, 7.434, 7.672], [4.642, 2.486, 6.246], [9.298, 1.867, 5.979], [9.106, 3.44, 5.541], [0.211, 0.615, 12.097], [2.879, 0.58, 6.153], [6.481, 1.178, 11.451], [3.433, 5.027, 12.05], [4.71, 0.629, 8.127], [7.489, 8.835, 5.558], [2.546, 10.482, 13.147], [4.408, 0.924, 6.538], [1.56, 8.08, 11.242], [1.821, 0.649, 11.837], [7.22, 0.104, 7.615], [7.355, 6.199, 15.61], [5.75, 8.758, 8.431], [9.016, 5.047, 7.653], [2.831, 7.26, 6.597], [2.314, 2.189, 11.65], [2.345, 10.434, 10.496], [1.318, 0.357, 6.533], [1.547, 7.996, 7.324], [1.888, 3.269, 10.338], [3.918, 4.091, 13.33], [2.007, 4.617, 11.355], [7.268, 7.373, 6.238], [4.265, 6.544, 6.92], [8.194, 6.722, 12.198], [5.257, 3.793, 6.932], [1.049, 0.831, 8.07], [7.716, 6.325, 10.685], [5.643, 7.14, 6.278], [7.098, 10.354, 6.003], [6.037, 2.628, 10.917], [4.063, 8.394, 10.441], [0.276, 7.023, 7.606], [9.36, 0.151, 11.326], [7.144, 4.839, 10.318], [0.386, 2.73, 9.77], [8.124, 0.929, 5.341], [9.014, 8.005, 12.831], [2.324, 1.943, 18.277], [0.388, 1.776, 22.228], [0.389, 7.03, 22.227], [5.641, 2.929, 22.65], [2.124, 7.208, 18.5], [5.817, 3.358, 16.933], [9.142, 8.18, 22.651], [9.139, 9.616, 21.123], [0.564, 0.874, 18.549], [9.007, 9.84, 19.011], [2.133, 8.178, 22.653], [7.388, 7.032, 22.232], [7.388, 0.526, 20.642], [3.888, 0.526, 20.64], [2.138, 4.365, 21.13], [5.639, 8.18, 22.659], [9.139, 5.738, 22.6], [4.019, 4.467, 16.907], [5.499, 1.87, 18.276], [3.977, 7.23, 16.738], [5.445, 8.671, 17.007], [2.08, 8.641, 17.058], [7.354, 0.802, 18.536], [0.263, 5.017, 16.876], [7.392, 3.252, 20.835], [3.888, 5.778, 20.645], [0.392, 5.769, 20.647], [5.546, 9.264, 15.2], [0.39, 3.243, 20.838], [3.888, 7.028, 22.231], [5.636, 0.488, 22.597], [2.137, 9.613, 21.121], [7.365, 7.512, 16.728], [0.388, 8.493, 20.828], [2.141, 5.736, 22.601], [5.64, 4.369, 21.126], [8.847, 6.033, 15.076], [3.844, 0.676, 18.574], [7.62, 10.204, 16.847], [5.638, 9.617, 21.127], [9.142, 4.367, 21.129], [7.222, 6.098, 18.594], [5.67, 4.633, 18.974], [6.037, 6.138, 14.735], [1.935, 3.65, 16.768], [5.708, 9.908, 18.866], [2.136, 2.925, 22.658], [5.611, 2.265, 15.358], [3.889, 3.251, 20.841], [3.346, 6.485, 12.882], [2.109, 4.7, 18.868], [3.896, 5.913, 18.449], [2.505, 2.371, 15.492], [9.137, 0.486, 22.595], [3.889, 8.5, 20.842], [0.388, 0.519, 20.643], [9.129, 4.475, 18.9], [9.185, 1.809, 19.14], [7.387, 5.779, 20.647], [7.792, 2.61, 17.348], [9.075, 8.766, 17.368], [9.139, 2.928, 22.655], [5.637, 5.738, 22.599], [1.921, 7.98, 15.161], [7.389, 1.782, 22.224], [0.378, 6.084, 18.52], [7.388, 8.5, 20.84], [2.137, 0.483, 22.594], [3.887, 1.778, 22.226], [0.373, 6.384, 15.186], [2.106, 9.944, 19.017], [0.156, 7.525, 16.869], [6.978, 0.02, 14.438], [5.651, 0.841, 12.801], [3.996, 5.788, 14.811], [0.345, 9.992, 17.096], [3.854, 1.966, 13.869], [2.013, 5.199, 15.238], [0.067, 2.587, 17.319], [9.031, 7.134, 18.711], [5.589, 7.189, 18.679], [2.088, 8.297, 13.138]]}, "structure_after_r2SCAN": {"cell_angstrom": [10.5, 10.5, 28.0], "elements": "O O O O O O Si O O O O Si O Si O O O O O O Si Si O O O Si O O Si Si O O Si O O O Si Si O O O Si O Si O Si O O O O O Si Si Si O O Si Si O Si O Si O Si O O O Si O O O Si O Hf Hf O O Hf O Hf Hf O O Hf O O Hf O O O O O Hf Hf Hf O O O O O O Hf O Hf O O O Hf O Hf O Hf Hf Hf O O Hf O O O O O O Hf O O O O O O O O Hf O O O Hf Hf O O Hf Hf O O Dy O In O Dy O O O O In", "tags": "0111001010010010101010111001010000101100101101000110011100100100110111011222112211222222211111112221222212221112211111212111122211211221212221111111111111", "positions_angstrom": [[5.513, 0.102, 5.654], [9.463, 0.504, 9.777], [8.349, 8.661, 14.256], [6.385, 7.259, 10.368], [1.048, 9.253, 6.418], [4.401, 6.578, 8.542], [5.695, 4.017, 10.077], [0.268, 1.223, 5.613], [3.52, 9.489, 16.732], [9.171, 1.807, 7.599], [7.974, 6.078, 5.485], [8.976, 2.647, 17.736], [6.774, 4.021, 6.463], [9.333, 6.546, 8.227], [7.979, 1.0, 12.008], [2.059, 8.61, 8.731], [8.996, 9.12, 11.73], [5.366, 3.629, 8.545], [10.395, 7.322, 13.322], [2.837, 3.448, 9.105], [5.126, 7.694, 9.471], [8.251, 4.642, 6.263], [4.574, 4.915, 10.849], [9.059, 6.557, 9.829], [6.917, 4.643, 16.468], [6.03, 10.327, 8.668], [4.247, 4.987, 6.5], [6.398, 0.147, 10.183], [10.263, 1.562, 8.752], [2.482, 8.849, 10.206], [8.074, 7.434, 7.672], [4.642, 2.486, 6.246], [9.298, 1.867, 5.979], [9.106, 3.44, 5.541], [0.123, 0.594, 12.121], [2.879, 0.58, 6.153], [6.432, 1.188, 11.401], [3.352, 4.956, 11.907], [4.71, 0.629, 8.127], [7.489, 8.835, 5.558], [2.464, 10.384, 13.063], [4.408, 0.924, 6.538], [1.478, 8.071, 11.17], [1.71, 0.604, 11.79], [7.22, 0.104, 7.615], [7.194, 5.796, 15.265], [5.75, 8.758, 8.431], [9.016, 5.047, 7.653], [2.831, 7.26, 6.597], [2.244, 2.132, 11.65], [2.259, 10.43, 10.45], [1.318, 0.357, 6.533], [1.547, 7.996, 7.324], [1.853, 3.235, 10.262], [3.822, 3.96, 13.16], [1.897, 4.565, 11.304], [7.268, 7.373, 6.238], [4.265, 6.544, 6.92], [8.076, 6.736, 12.208], [5.257, 3.793, 6.932], [1.049, 0.831, 8.07], [7.666, 6.322, 10.668], [5.643, 7.14, 6.278], [7.098, 10.354, 6.003], [5.952, 2.642, 10.95], [4.037, 8.413, 10.451], [0.276, 7.023, 7.606], [9.269, 0.176, 11.336], [7.116, 4.826, 10.331], [0.329, 2.704, 9.793], [8.124, 0.929, 5.341], [8.941, 7.951, 12.876], [2.072, 1.533, 17.998], [0.157, 1.339, 21.865], [0.158, 6.594, 21.864], [5.41, 2.492, 22.287], [1.934, 6.793, 18.159], [5.616, 2.981, 16.643], [8.911, 7.744, 22.288], [8.908, 9.179, 20.76], [0.311, 0.463, 18.193], [8.787, 9.423, 18.583], [1.902, 7.742, 22.29], [7.157, 6.596, 21.868], [7.157, 0.09, 20.279], [3.657, 0.09, 20.277], [1.908, 3.928, 20.767], [5.408, 7.744, 22.296], [8.908, 5.302, 22.237], [3.828, 4.062, 16.632], [5.27, 1.486, 17.984], [3.89, 6.798, 16.437], [5.274, 8.316, 16.667], [1.839, 8.296, 16.794], [7.12, 0.403, 18.216], [0.028, 4.622, 16.555], [7.161, 2.816, 20.472], [3.658, 5.341, 20.282], [0.161, 5.333, 20.284], [5.348, 8.888, 14.854], [0.159, 2.807, 20.474], [3.657, 6.592, 21.868], [5.405, 0.052, 22.234], [1.906, 9.177, 20.758], [7.129, 7.098, 16.394], [0.158, 8.057, 20.465], [1.91, 5.3, 22.238], [5.409, 3.933, 20.762], [8.707, 5.676, 14.786], [3.619, 0.303, 18.223], [7.255, 9.798, 16.553], [5.407, 9.18, 20.764], [8.911, 3.93, 20.766], [7.022, 5.723, 18.24], [5.481, 4.224, 18.638], [5.901, 5.758, 14.377], [1.735, 3.275, 16.466], [5.468, 9.517, 18.562], [1.906, 2.489, 22.295], [5.497, 1.806, 15.131], [3.658, 2.815, 20.478], [3.258, 6.391, 12.752], [1.893, 4.287, 18.537], [3.706, 5.523, 18.119], [2.406, 1.996, 15.264], [8.906, 0.049, 22.232], [3.658, 8.064, 20.479], [0.157, 0.083, 20.28], [8.902, 4.063, 18.564], [8.967, 1.414, 18.826], [7.156, 5.342, 20.284], [7.574, 2.194, 17.034], [8.839, 8.39, 16.853], [8.908, 2.492, 22.292], [5.406, 5.302, 22.236], [1.862, 7.601, 14.952], [7.158, 1.346, 21.861], [0.149, 5.702, 18.162], [7.157, 8.064, 20.477], [1.906, 0.047, 22.23], [3.657, 1.342, 21.863], [0.233, 6.016, 14.856], [1.865, 9.535, 18.673], [-0.021, 7.149, 16.54], [6.74, -0.197, 14.266], [5.524, 0.685, 12.641], [3.841, 5.577, 14.608], [0.138, 9.624, 16.709], [3.736, 1.819, 13.568], [1.854, 4.839, 14.997], [-0.162, 2.176, 16.978], [8.814, 6.752, 18.309], [5.397, 6.801, 18.408], [2.085, 8.207, 13.029]]}, "notes_on_the_results": {"known_limit": "Where our DFT code holds a lanthanide's 4f shell in the core, it uses pslibrary's PAW files with an added f projector. That projector was set by agreement with VASP, so a repeat in VASP isn't wholly independent. "}, "run_times": ["melt and quench of 2 cells with the learned potential PET-MAD, 64 runs (154 atoms): 1,740 to 5,097 s each on 4 vCPUs (AMD EPYC, Intel Xeon).", "r²SCAN relaxation in our DFT code, 128 runs (154 atoms): 79 to 1,364 s each on 16 vCPUs (AMD EPYC, Intel Xeon).", "HSE06 single point in our DFT code, 4 runs (154 atoms): 399 to 471 s each on 16 vCPUs (AMD EPYC)."]}